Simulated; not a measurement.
{"formula": "Pd6InGa", "space_group": "P4/mmm", "property": "Bader charges", "method": {"name": "r²SCAN, with Bader's analysis of the density", "program": "our DFT code", "known_error": "In our tests on over 100 crystals, our DFT code's and VASP's mean charges of an element differed by 0.01 e in the median, and by about 0.3 e at most, in perchlorates, where our DFT code's match a calculation with all the electrons."}, "notes": ["Sites are numbered by element in the order of the structure's list, and are given only where an element's atoms differ by 0.05 e or more.", "A Bader charge is not an oxidation state: in a salt it's usually smaller, and in an alloy it also counts how the atoms share the space.", "Our own script averages the atoms' charges, and gives any maximum of the density on a bond between two like atoms of a non-metal or metalloid to those atoms.", "Electrons between the atoms, as in an electride, count as an atom's unless the density has a maximum there."], "structure": {"cell": {"a": 3.964, "c": 7.804}, "sites": [["Pd", "1a", 0, 0, 0], ["Pd", "1b", 0, 0, 0.5], ["Pd", "4i", 0, 0.5, 0.2607], ["In", "1c", 0.5, 0.5, 0], ["Ga", "1d", 0.5, 0.5, 0.5]], "relaxed_in": "r²SCAN", "starting_structure": "a calculated one from the Alexandria database"}, "values": {"mean_charges_e": {"Pd": -0.26, "In": 0.85, "Ga": 0.69}, "charges_of_unlike_sites_e": {"Pd1": -0.3, "Pd2": -0.2, "Pd3": -0.26}, "mean_basin_volumes_Å3": {"Pd": 16.0, "In": 14.6, "Ga": 12.0}}, "ground_state": {"method": "r²SCAN", "program": "our DFT code", "energy_above_hull_meV_per_atom": 48, "magnetic_order": "none"}, "run_times": {"this_property": ["Our DFT code, r²SCAN single point with Bader charges (8 atoms, 810 k-points): 21 s on 4 vCPUs (AMD EPYC)."]}}